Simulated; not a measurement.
{"conductor": "Mo (bcc)", "grain_boundary": "asymmetric 33.6° boundary (-2 -13 5)/(-3 -3 2) (Σ33)", "guest": "O", "series": ["One O atom in each repeat of the asymmetric 33.6° boundary (-2 -13 5)/(-3 -3 2) (Σ33) of Mo (bcc)"], "method_of_the_energies": "Plane-wave PAW DFT in our DFT code, at 0 K, without vibrations or spin–orbit coupling. The periodic cell has 282 atoms, and two boundaries about 16 Å apart, which an inversion makes alike. r²SCAN relaxed its atoms (to 0.015 eV/Å, on a coarser mesh, and without the program's test for saddles) and its third vector. The energies are single points on a mesh of 16 k-points in the whole zone, in a single layer along the normal, with a Gaussian smearing of 0.15 eV extrapolated to none, and with the search for lower electronic states on. Those in PBEsol and RPBE are on r²SCAN's structures, scaled evenly to each method's own bulk volume. The plane waves fade out smoothly around 540 eV in r²SCAN, 510 eV in PBEsol and 510 eV in RPBE. The segregation energy is the cost of moving the guest to the boundary from the perfect crystal, so a negative one favours the boundary. In the perfect crystal the guest has the lowest of 3 forms that r²SCAN relaxed, in holes that a learned potential proposed or in an atom's place. That cell is fixed, and has 144 sites and 64 k-points. Any of the host's atoms that are gained or lost count at the bulk's energy. The clean boundary has the same cutoffs and k-points.", "method_of_the_resistance": "Landauer transmission at zero bias between two semi-infinite perfect crystals, from plane-wave PAW DFT in our DFT code, in r²SCAN, PBEsol and LAK (the meta-GGA of Lebeda, Aschebrock and Kümmel), all on one structure. The junction's potential comes from a slab of 407 atoms, with about 15 Å or more of each crystal, k-points that span 38 Å or more, a Gaussian smearing of 0.1 eV and no search for lower electronic states. Each crystal's potential comes from a bulk run of its own. The plane waves fade out smoothly around 540 eV in r²SCAN, 510 eV in PBEsol and 570 eV in LAK. The conductance per area, G, is averaged over the electrons' energies at 300 K, with the atoms at rest, and is summed over 42 inequivalent k-points in r²SCAN, on a fixed mesh of 10×8. With G₁ and G₂ the perfect crystals' ballistic conductances, the specific resistance is 1/G − (1/G₁ + 1/G₂)/2, a formula that takes the arriving electrons' directions to be randomised. 1 fΩ m² is 10⁻¹⁵ Ω m². The junction is one boundary of the periodic cell, cut midway to the next on each side, and not relaxed again. The program's second, refined self-consistent run was left out.", "structure_found_by": "The clean boundary is the lowest that r²SCAN relaxed after a search on learned potentials. The learned potential PET-MAD relaxed one O atom in each of 231 of the boundary's holes, which gave 90 unlike sites that lie within 4 Å of its plane and beside a disturbed atom. This series takes that potential's three lowest, and others spread evenly over its ranks. This one was number 1 from the lowest, and r²SCAN relaxed it, with no annealing. The guests repeat with the cell.", "tests": "For three lone O and C atoms at such boundaries in Ru and Cu, finer meshes at the boundary changed the segregation energy by at most 0.025 eV (2.5%). A finer sum over k-points, with 15 Å of each crystal in place of 11, changed the added resistance by at most 3% of itself. Thicker grains weren't tested with a guest. Without one, grains about 1.7 times as thick changed the resistance by 7% in MoSi2, by 4% in Cu and by under 2% in seven other conductors. On 15 ordered grain boundaries in 11 conductors, 25 Å of each crystal in the slab changed the resistance by at most 0.5%. As a second code, SIESTA with TBtrans repeated 21 of our smaller general boundaries and faults in PBEsol, on the same structures and by the same formula. Of those, 9 had guests, and all were drawn at random. Our DFT code's whole resistance differed from SIESTA's by a median 0.9%, and by at most 19%.", "lab_check": "We found no usable measurement of what a known amount of an impurity adds to a boundary's resistance. On elemental metals' clean boundaries this method missed its lab check, as in earlier studies, since real polycrystals resisted up to several times as much. These energies haven't been compared with measurements.", "geometry": {"chosen": "At random, from the boundaries with unlike planes on the two sides that fit a small periodic cell, are turned by over 15° and lie over 10° from a symmetric one, leaving out those near Σ3 to Σ11. It stands for a general boundary, but isn't a draw from a real film's.", "lower grain": {"plane": "(-2 -13 5)", "along_x": "[-1 -1 -3]"}, "upper grain": {"plane": "(-3 -3 2)", "along_x": "[-1 -1 -3]"}, "disorientation_deg": 33.6, "that_smallest_equivalent_rotation's_axis_from_the_boundary's_normal_deg": 90, "sigma": 33, "largest_strain_of_either_grain_in_the_plane_percent": 0.0, "r²SCAN_lattice_constants_A": [3.151, 3.151, 3.151]}, "guests_per_nm2": 0.72, "segregation_energy_eV": {"r²SCAN": -2.56, "PBEsol": -2.51, "RPBE": -2.38}, "resistance": {"r²SCAN": {"specific_resistance_fOhm_m2": 0.876, "conductance_per_fOhm_m2": 0.5885, "perfect_crystal's_ballistic_conductance_per_fOhm_m2": {"lower grain": 1.22, "upper grain": 1.21}, "percent_of_channels_reflected": {"lower grain": 51.9, "upper grain": 51.2}, "percent_that_must_reflect_for_want_of_a_channel_at_the_same_wavevector_of_this_cell": {"lower grain": 6.0, "upper grain": 4.0}, "change_in_the_resistance_on_every_other_k_point_percent": 1.3}, "PBEsol": {"specific_resistance_fOhm_m2": 0.85, "conductance_per_fOhm_m2": 0.6073, "perfect_crystal's_ballistic_conductance_per_fOhm_m2": {"lower grain": 1.27, "upper grain": 1.24}, "percent_of_channels_reflected": {"lower grain": 52.0, "upper grain": 51.2}, "percent_that_must_reflect_for_want_of_a_channel_at_the_same_wavevector_of_this_cell": {"lower grain": 5.0, "upper grain": 4.0}, "change_in_the_resistance_on_every_other_k_point_percent": 1.6}, "LAK": {"specific_resistance_fOhm_m2": 0.923, "conductance_per_fOhm_m2": 0.5631, "perfect_crystal's_ballistic_conductance_per_fOhm_m2": {"lower grain": 1.18, "upper grain": 1.17}, "percent_of_channels_reflected": {"lower grain": 52.2, "upper grain": 51.7}, "percent_that_must_reflect_for_want_of_a_channel_at_the_same_wavevector_of_this_cell": {"lower grain": 6.0, "upper grain": 5.0}, "change_in_the_resistance_on_every_other_k_point_percent": 0.6}}, "its_range_across_methods_as_percent_of_their_mean": 8.4, "resistivity_that_one_such_boundary_across_a_line_every_10_nm_would_add_uOhm_cm": {"r²SCAN": 8.76, "PBEsol": 8.5, "LAK": 9.23}, "the_clean_boundary": {"r²SCAN_energy_J_m2": 2.08, "specific_resistance_fOhm_m2": {"r²SCAN": 0.838, "PBEsol": 0.813, "LAK": 0.886}}, "added_resistance": {"fOhm_m2": {"r²SCAN": 0.037, "PBEsol": 0.037, "LAK": 0.037}, "as_percent_of_the_clean": {"r²SCAN": 4.5, "PBEsol": 4.5, "LAK": 4.2}, "agreement": "Every method has the resistance rise.", "fOhm_m2_on_every_other_k_point": {"r²SCAN": 0.037, "PBEsol": 0.04, "LAK": 0.032}}, "the_boundary": {"about": "In r²SCAN, against the perfect crystal with as many atoms. An atom is disturbed if its dozen or so nearest neighbours lie, as a root mean square, over 0.27 Å from their places on either side. Those counts, the distances and the holes are of the host's atoms alone. A guest's neighbours reach to 1.25 times its shortest bond to another element, allowing for the atoms' sizes.", "guests": [{"height_over_the_boundary's_plane_A": 0.5, "neighbours_A": [["Mo", 2.08], ["Mo", 2.11], ["Mo", 2.2], ["Mo", 2.25], ["Mo", 2.26], ["Mo", 2.32]], "Voronoi_volume_A3": 11.2, "Bader_charge_e": -1.27}], "the_guest_in_the_bulk": {"sort": "an added atom", "neighbours_A": [["Mo", 1.94], ["Mo", 1.94], ["Mo", 2.12], ["Mo", 2.2], ["Mo", 2.28], ["Mo", 2.42]], "Voronoi_volume_A3": 9.8, "Bader_charge_e": -1.28}, "farthest_that_a_host_atom_moved_A": 0.2, "with_the_guests": {"repeat's_area_A2": 139.7, "excess_volume_A3_per_A2": 0.27, "disturbed_atoms_per_nm2": 31.5, "thickness_of_their_layer_A": 5.4, "change_in_pairs_within_3.8_A_per_nm2": {"Mo–Mo": -8.6}, "shortest_distances_A": {"Mo–Mo": {"here": 2.51, "in_the_bulk": 2.73}}, "roomiest_hole's_distance_to_its_atoms_A": {"here": 2.16, "in_the_bulk": 1.76}}, "clean": {"repeat's_area_A2": 139.7, "excess_volume_A3_per_A2": 0.24, "disturbed_atoms_per_nm2": 31.5, "thickness_of_their_layer_A": 5.3, "change_in_pairs_within_3.8_A_per_nm2": {"Mo–Mo": -8.6}, "shortest_distances_A": {"Mo–Mo": {"here": 2.5, "in_the_bulk": 2.73}}, "roomiest_hole's_distance_to_its_atoms_A": {"here": 2.09, "in_the_bulk": 1.76}}}, "structure": {"repeat_in_the_plane_A": [[10.4499, 0.0, 0.0], [0.0, 13.3676, 0.0]], "lower_crystal": {"fills_the_heights_below_A": 0.0, "vectors_A": [[-5.225, 0.0, 0.0], [0.0, -13.3676, 0.0], [0.475, 5.1985, 0.2239]], "atoms_A": [["Mo", 7.6, 4.085, -0.112]]}, "atoms_between_A": [["Mo", 2.85, 9.285, 0.104], ["Mo", 8.075, 9.286, 0.108], ["Mo", 3.328, 1.111, 0.34], ["Mo", 8.552, 1.113, 0.342], ["Mo", 3.799, 6.313, 0.561], ["Mo", 9.025, 6.314, 0.563], ["Mo", 4.273, 11.512, 0.781], ["Mo", 9.497, 11.513, 0.782], ["Mo", 4.751, 3.34, 1.013], ["Mo", 9.975, 3.34, 1.014], ["Mo", 0.003, 8.54, 1.223], ["Mo", 5.227, 8.541, 1.225], ["Mo", 0.475, 0.372, 1.457], ["Mo", 5.701, 0.372, 1.459], ["Mo", 0.954, 5.568, 1.681], ["Mo", 6.18, 5.568, 1.682], ["Mo", 6.647, 10.773, 1.912], ["Mo", 1.421, 10.773, 1.912], ["Mo", 1.899, 2.601, 2.132], ["Mo", 7.126, 2.601, 2.138], ["Mo", 2.378, 7.798, 2.341], ["Mo", 7.604, 7.797, 2.344], ["Mo", 2.852, 13.0, 2.579], ["Mo", 8.077, 13.001, 2.585], ["Mo", 3.334, 4.826, 2.796], ["Mo", 8.56, 4.823, 2.802], ["Mo", 3.792, 10.031, 3.014], ["Mo", 9.015, 10.03, 3.016], ["Mo", 4.274, 1.859, 3.264], ["Mo", 9.5, 1.86, 3.271], ["Mo", 4.75, 7.053, 3.465], ["Mo", 9.972, 7.051, 3.466], ["Mo", -0.008, 12.251, 3.686], ["Mo", 5.219, 12.253, 3.696], ["Mo", 5.72, 4.084, 3.935], ["Mo", 0.486, 4.084, 3.936], ["Mo", 0.945, 9.277, 4.126], ["Mo", 6.172, 9.278, 4.129], ["Mo", 1.419, 1.114, 4.355], ["Mo", 6.65, 1.112, 4.361], ["Mo", 1.895, 6.294, 4.571], ["Mo", 7.122, 6.292, 4.578], ["Mo", 7.593, 11.509, 4.838], ["Mo", 2.366, 11.513, 4.838], ["Mo", 2.86, 3.358, 5.042], ["Mo", 8.09, 3.356, 5.059], ["Mo", 3.326, 8.54, 5.237], ["Mo", 8.548, 8.54, 5.241], ["Mo", 3.798, 0.371, 5.495], ["Mo", 9.022, 0.372, 5.511], ["Mo", 4.279, 5.542, 5.691], ["Mo", 9.504, 5.538, 5.697], ["Mo", 9.922, 10.738, 5.903], ["Mo", 4.702, 10.742, 5.907], ["Mo", 5.223, 2.626, 6.162], ["Mo", -0.002, 2.633, 6.198], ["Mo", 0.472, 7.817, 6.353], ["Mo", 5.696, 7.811, 6.363], ["Mo", 0.923, 12.986, 6.549], ["Mo", 6.156, 13.004, 6.58], ["Mo", 1.463, 4.804, 6.877], ["Mo", 6.712, 4.787, 6.906], ["Mo", 1.877, 9.965, 7.027], ["Mo", 7.104, 9.963, 7.029], ["Mo", 2.348, 1.946, 7.188], ["Mo", 7.622, 1.955, 7.232], ["Mo", 2.853, 7.083, 7.364], ["Mo", 8.083, 7.075, 7.373], ["Mo", 8.442, 12.379, 7.792], ["Mo", 3.217, 12.402, 7.792], ["Mo", 3.818, 4.078, 8.051], ["Mo", 9.073, 4.039, 8.166], ["Mo", 9.436, 9.111, 8.253], ["Mo", 4.209, 9.1, 8.256], ["Mo", 4.973, 1.024, 8.378], ["Mo", 10.322, 1.048, 8.404], ["Mo", 0.066, 6.314, 8.437], ["Mo", 5.305, 6.283, 8.439], ["Mo", 5.468, 11.404, 8.607], ["Mo", 0.251, 11.404, 8.612], ["Mo", 2.627, 6.027, 9.634], ["O", 4.563, 2.919, 9.652], ["Mo", 7.852, 6.036, 9.666], ["Mo", 2.673, 1.706, 9.698], ["Mo", 7.95, 1.637, 9.702], ["Mo", 2.749, 10.654, 9.73], ["Mo", 7.973, 10.642, 9.732], ["Mo", 1.164, 3.822, 9.964], ["Mo", 1.37, 8.393, 9.992], ["Mo", 6.586, 8.409, 10.007], ["Mo", 6.516, 3.839, 10.057], ["Mo", 6.676, 12.843, 10.351], ["Mo", 1.443, 12.864, 10.358], ["Mo", 10.296, 6.072, 10.95], ["Mo", 5.08, 6.127, 10.965], ["Mo", 10.366, 1.681, 10.974], ["Mo", 5.144, 10.506, 11.008], ["Mo", 10.375, 10.498, 11.01], ["Mo", 5.207, 1.57, 11.094], ["Mo", 8.927, 8.298, 11.492], ["Mo", 3.689, 8.304, 11.493], ["Mo", 3.663, 3.864, 11.497], ["Mo", 8.901, 3.849, 11.526], ["Mo", 9.013, 12.788, 11.55], ["Mo", 3.779, 12.795, 11.563], ["Mo", 2.238, 6.079, 12.212], ["Mo", 7.466, 6.094, 12.236], ["Mo", 2.288, 1.657, 12.301], ["Mo", 2.291, 10.541, 12.304], ["Mo", 7.522, 10.537, 12.31], ["Mo", 7.526, 1.656, 12.31], ["Mo", 0.854, 8.302, 12.88], ["Mo", 6.081, 8.308, 12.881], ["Mo", 0.852, 3.87, 12.89], ["Mo", 6.078, 3.876, 12.894], ["Mo", 0.876, 12.775, 12.956], ["Mo", 6.113, 12.749, 12.978], ["Mo", 4.628, 6.079, 13.566], ["Mo", 9.857, 6.084, 13.568], ["Mo", 9.885, 1.643, 13.608], ["Mo", 9.885, 10.532, 13.615], ["Mo", 4.657, 10.53, 13.616], ["Mo", 4.652, 1.643, 13.625], ["Mo", 3.226, 8.301, 14.231], ["Mo", 8.455, 8.304, 14.235], ["Mo", 3.231, 3.872, 14.239], ["Mo", 8.457, 3.873, 14.248], ["Mo", 3.252, 12.774, 14.275], ["Mo", 8.48, 12.776, 14.276], ["Mo", 1.794, 6.088, 14.91], ["Mo", 7.014, 6.09, 14.912], ["Mo", 1.812, 10.534, 14.944], ["Mo", 7.039, 10.528, 14.949], ["Mo", 7.036, 1.631, 14.954], ["Mo", 1.804, 1.632, 14.954], ["Mo", 0.385, 3.857, 15.583], ["Mo", 5.602, 8.309, 15.592], ["Mo", 0.381, 8.31, 15.593], ["Mo", 5.607, 3.857, 15.596], ["Mo", 0.401, 12.766, 15.627], ["Mo", 5.621, 12.762, 15.63]], "upper_crystal": {"fills_the_heights_above_A": 15.944, "vectors_A": [[0.0, -4.4559, 0.0], [5.225, 0.0, 0.0], [-1.425, 2.2279, 0.6717]], "atoms_A": [["Mo", 9.405, 6.084, 16.28]]}}, "run_times": ["relaxations of the guest in the boundary's holes, on the learned potential PET-MAD (282 atoms): 1,142 s on 32 vCPUs (AMD EPYC).", "r²SCAN relaxation of the boundary with its guest, in our DFT code (282 atoms): 20 s on one H200.", "r²SCAN single points of the grains' perfect crystals, in our DFT code, 2 runs (1 atoms): 9 to 13 s each on one H200.", "r²SCAN relaxation of the clean boundary, in our DFT code (280 atoms): 13 s on one H200.", "relaxations of the guest in the perfect crystal's holes, on the learned potential PET-MAD (145 atoms): 72 s on 32 vCPUs (AMD EPYC).", "r²SCAN relaxation of the guest in the perfect crystal, in our DFT code, 3 runs (144 to 145 atoms): 22 to 33 s each on one H200.", "r²SCAN single point of the perfect supercell, in our DFT code, 2 runs (144 atoms): 8 to 79 s each on one H200.", "r²SCAN single point of the guest in the perfect crystal, in our DFT code (145 atoms): 90 s on one H200.", "PBEsol relaxation of the bulk, in our DFT code (1 atoms): 7 s on 16 vCPUs (AMD EPYC).", "PBEsol single point of the guest in the perfect crystal, in our DFT code (145 atoms): 57 s on one H200.", "PBEsol single point of the perfect supercell, in our DFT code (144 atoms): 38 s on one H200.", "RPBE relaxation of the bulk, in our DFT code (1 atoms): 9 s on 16 vCPUs (AMD EPYC).", "RPBE single point of the guest in the perfect crystal, in our DFT code (145 atoms): 58 s on one H200.", "RPBE single point of the perfect supercell, in our DFT code (144 atoms): 38 s on one H200.", "r²SCAN single point of the bicrystal with its guests, in our DFT code (282 atoms): 158 s on one H200.", "PBEsol single point of the bicrystal with its guests, in our DFT code (282 atoms): 89 s on one H200.", "PBEsol single points of the grains' perfect crystals, in our DFT code (1 atoms): 11 s on one H200.", "RPBE single point of the bicrystal with its guests, in our DFT code (282 atoms): 117 s on one H200.", "RPBE single points of the grains' perfect crystals, in our DFT code (1 atoms): 14 s on one H200.", "r²SCAN single point of the bicrystal, in our DFT code (280 atoms): 155 s on one H200.", "PBEsol single point of the bicrystal, in our DFT code (280 atoms): 84 s on one H200.", "RPBE single point of the bicrystal, in our DFT code (280 atoms): 87 s on one H200.", "r²SCAN transmission in our DFT code, 2 runs (406 to 407 atoms): 482 to 536 s each on one H200.", "PBEsol transmission in our DFT code, 2 runs (406 to 407 atoms): 444 s each on one H200.", "LAK transmission in our DFT code, 2 runs (406 to 407 atoms): 506 to 528 s each on one H200.", "r²SCAN relaxation of the boundary with its guests taken out again, in our DFT code (280 atoms): 23 s on one H200."]}